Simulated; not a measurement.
{"formula": "K2NpI6", "space_group": "R-3", "property": "relaxed structure and formation energy", "method": {"name": "r²SCAN+rVV10", "program": "dft", "known_error": "On compounds of Pa to Cm in our tests, with or without rVV10, it missed over 50 measured formation enthalpies by 0.07 to 0.08 eV per atom and 147 volumes by 2.2% on average."}, "notes": ["The values with spin–orbit coupling rest on a further run, with no atom moved and the spins started along c. All the others leave it out. With Pa to Cm we haven't tested the coupling's effect on the formation energy against measurement, and it can differ much between functionals and between programs.", "The hull is built from a list of measured and predicted phases of these elements, in the same method. Most of those were relaxed by a learned potential and then loosely by DFT, which in a few left the potential's cell as it was.", "In our tests the cohesive energies of Th to Cm missed by up to 1 eV per atom.", "The formation energy is relative to bcc K, α-Np and solid I₂.", "A partly filled 5f shell has several states in r²SCAN, and a calculation can end in one that is up to 0.1 eV per atom above the lowest, with another gap and another ranking of the magnetic orders.", "The moments on neptunium are the spins alone, without the orbital moment, which opposes the spin and is usually as large or larger. The real moments on neptunium, and their order, may be quite different, or they may vanish.", "Neptunium has no stable isotope, so this crystal is radioactive.", "Its gap is called direct or indirect in the zone of the magnetic cell, which is twice as large as the crystal's primitive cell and folds its bands. r²SCAN puts the filled 5f levels of neptunium too high and the empty ones too low, so the real gap may be much wider than r²SCAN's, as it was by 1.5 to 2 eV in our tests of three dioxides.", "With spin–orbit coupling a gap in r²SCAN+rVV10 is usually too narrow, so it needn't be nearer the real one than the gap without.", "r²SCAN+rVV10 can choose the wrong magnetic order, or give one to a crystal that really has none."], "caution": "Some of these results are doubtful; see the notes after them.", "values": {"formation_energy_eV_per_atom": -1.396, "energy_above_hull_meV_per_atom": 22, "cohesive_energy_eV_per_atom": 3.12, "band_gap_eV": 1.47, "gap_is_direct": true, "least_direct_gap_eV": 1.47, "density_g_per_cm3": 4.56, "volume_Å3_per_atom": 43.58, "magnetic_order": "antiferromagnetic", "kind_of_order_is_decided_in_this_method": true, "net_moment_μB_per_formula_unit": 0.0, "formation_energy_with_spin_orbit_eV_per_atom": -1.382, "band_gap_with_spin_orbit_eV": 1.27, "dimensions_of_bonding": 2, "is_polar": false, "nearest_neighbours_Å": {"Np–I": 3.0, "K–I": 3.5}, "neighbours": {"K": "6 I (3 at 3.50 and 3 at 3.69 Å)", "Np": "6 I at 3.00 Å [NpI₆ octahedron]", "I": "1 Np at 3.00 Å and 2 K at 3.50 and 3.69 Å"}, "lowest_mixture_of_other_formulas": [{"formula": "K2NpI5", "space_group": "Pnma", "share_of_atoms": 0.889, "formation_energy_eV_per_atom": -1.581, "structure_is_by_analogy": true}, {"formula": "I2", "share_of_atoms": 0.111}], "energy_above_that_mixture_meV_per_atom": 10}, "structure": {"cell": {"a": 8.281, "c": 19.811}, "sites": [["K", "6c", 0, 0, 0.2842], ["Np", "3a", 0, 0, 0], ["I", "18f", 0.0774, 0.3285, 0.0862]], "relaxed_in": "r²SCAN+rVV10", "before_relaxation": {"source": "a calculated one, made by putting other elements into a structure from the Materials Project or the Crystallography Open Database and relaxing it with the learned potential PET-OMat", "space_group": "R-3", "cell": {"a": 8.639, "c": 22.74}, "sites": [["K", "6c", 0, 0, 0.3301], ["Np", "3a", 0, 0, 0], ["I", "18f", 0.0077, 0.2876, 0.0776]]}}, "notes_on_the_results": {"notes": ["DFT reaches this structure both by itself and after a learned potential has taken the relaxation's first steps. No distortion of lower symmetry was looked for, except any that an order of spins or orbitals brings, so the crystal may be unstable against one.", "The crystal's relaxation moved far from the starting structure.", "The strongest bonds, judged by their lengths, form layers, and the shortest contact between those is I–I at 4.07 Å.", "The crystal lies 22 meV per atom above another structure of this formula, one from Alexandria in space group P2_1/c. That structure has a formation energy of −1.418 eV per atom and 42.4 Å³ per atom, and is listed with 18 atoms in its primitive cell. On its own mesh of k-points, that structure's gap is 1.4 eV in r²SCAN+rVV10 (a full calculation may find another magnetic order, and a gap that differs by about 1 eV).", "The spins lie 8.2 Å or more apart and hardly couple, so they would be paramagnetic at all but the lowest temperatures.", "Its band edges weren't searched for again with spin–orbit coupling, so its gap with that may be too wide."]}, "run_times": {"relaxation_and_ground_state": ["r²SCAN+rVV10 single point, 5 runs (9 atoms, spin-polarised): from 39 s (16 k-points, light settings) to 63 s (25 k-points) on 4 vCPUs, summing to 4.5 min.", "r²SCAN+rVV10 single point, 7 runs (spin-polarised, light settings): from 23 s (18 atoms, 8 k-points) to 57 s (18 atoms, 32 k-points) on 16 vCPUs, summing to 4.0 min.", "r²SCAN+rVV10 relaxation, 7 runs (spin-polarised): from 34 s (9 atoms, 16 k-points, 2 steps) to 4.7 min (9 atoms, 16 k-points, 12 steps) on 16 vCPUs (AMD EPYC), summing to 14 min.", "r²SCAN+rVV10 single point with band energies, 3 runs (18 atoms, spin-polarised): from 64 s (16 k-points, bands at 8 k-points) to 2.0 min (64 k-points, bands at 35 k-points) on 16 vCPUs (AMD EPYC), summing to 4.9 min.", "r²SCAN+rVV10+SOC single point with band energies (18 atoms, 16 k-points, bands at 8 k-points): 5.8 min on 16 vCPUs (AMD EPYC).", "Together these used 7.8 vCPU-hours."]}}